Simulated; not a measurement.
{"material": "Cu₃Au(111) on ZrO₂(100) (polar orthorhombic hafnia structure)", "family": "metal films on oxides and halides", "design": {"metal": "Cu3Au(111)", "substrate": "o-ZrO2(100)"}, "interface": "Cu₃Au(111) on ZrO₂(100) (polar orthorhombic hafnia structure)", "metal_structure": "L1₂", "model": "A clean film on a clean face, at 0 K. It is strained to a common cell with at least six of its atoms to a layer, and never to a smaller one or a multiple of that, even where the two lattices match, so it usually meets the face at many different sites. The work of adhesion is the work to part them, or twice the metal's surface energy if that is less. The contact angle follows from it by the Young–Dupré equation.", "method": "r²SCAN+rVV10 with PAW at 450 eV, in the DFT code. The learned potential PET-MAD searched for the face's reconstruction and the film's placing, and DFT relaxed the lowest that it found, with the ceramic's lower half held and the film's outer layers rigid. There is no dipole correction. Each material's crystal and surface energy, and an insulator's band edges, were calculated once beforehand, and aren't among this design's timed runs.", "check_against_measurements": {"summary": "The work of adhesion was compared with published wetting, mostly read at second hand (Harding 1970, Ogino 1973, Li 1992, Gladkikh 2015, and others). Nearly all is of liquid drops, whose works were divided by 0.78, the median ratio of the liquids' measured tensions to the calculated surface energies. On 46 pairs, changes were 0.73 J/m² off, against 0.84 for predicting none, but changes of substrate alone were no better than predicting none, and Fe, Co and Ni on silica came out about 1 J/m² too low. So the least change is supported only for a change of metal. A single contact angle, fitted to all pairs, does better, at 0.60. Pairs that reacted in the laboratory were left out, though some are allowed here, such as Ti on MgO. The angle was not scored, and the height and the barrier are unchecked. Three pairs that were found later, on Y₂O₃ and BaTiO₃, were missed by 0.4 to 0.6 J/m², and leave those figures nearly as they are. Only 16 of the listed crystals were compared, so the rest are unchecked, as are films of Sb, Bi and compounds.", "properties": {"work of adhesion": {"bar": "missed, with an error in a change of 0.73 J/m² where at most 0.45 was allowed, and 73% of signs right where 80% were needed", "least_change_taken_as_resolved": "0.8 J/m²"}}, "failed": {"a work of adhesion's change between two substrates": "an error in a change of 0.68 J/m², against a bar of 0.45 and 0.60 for predicting no change"}}, "known_limit": "The work to part is the strained film's, while the metal's surface energy is the unstrained one. The contact angle, the cap on the work of adhesion and any interface energy therefore mix the two, and may be biased where the strain changes the film's area by over 5%, as it does in this cell. The size of that bias wasn't calculated.", "warnings": ["The film is perfectly ordered, and none of its elements is let gather at a face. Its contact angle is only formal."], "work_of_adhesion_J_per_m2": 0.74, "work_to_part_J_per_m2": 0.74, "work_to_part_before_sides_relax_J_per_m2": 1.08, "work_to_part_by_PET_MAD_J_per_m2": 0.43, "given_back_as_sides_relax_J_per_m2": {"film": 0.2, "ceramic": 0.14}, "contact_angle_degrees": 123, "metal_surface_energy_J_per_m2": 1.63, "ceramic_surface_energy_mean_of_both_faces_J_per_m2": 1.82, "first_layer_above_highest_ceramic_atom_angstrom": 2.15, "first_layer_to_nearest_ceramic_atom": {"Au–O": {"least_angstrom": 2.93, "mean_angstrom": 3.0, "film_atoms": 6, "film_atoms_near_the_least": 6, "near_means_within_angstrom": 0.35}, "Au–Zr": {"least_angstrom": 3.03, "mean_angstrom": 3.62, "film_atoms": 6, "film_atoms_near_the_least": 1, "near_means_within_angstrom": 0.35}, "Cu–O": {"least_angstrom": 1.95, "mean_angstrom": 2.61, "film_atoms": 18, "film_atoms_near_the_least": 8, "near_means_within_angstrom": 0.35}, "Cu–Zr": {"least_angstrom": 2.87, "mean_angstrom": 3.46, "film_atoms": 18, "film_atoms_near_the_least": 5, "near_means_within_angstrom": 0.35}}, "in_the_top_angstrom_of_a_cell_of_the_bare_face": "2 O and 1 Zr", "area_angstrom2": 128.7, "film_principal_strains": [-0.0369, -0.069], "angle_as_laid_between_film_shortest_in_plane_bond_and_face_shortest_repeat_degrees": 0.0, "k_mesh": [5, 1, 1], "electron_barrier_with_HSE06_edges_eV": 1.51, "ceramic_HSE06_gap_on_its_mesh_eV": 5.52, "barrier_range_over_the_middle_atoms_eV": 0.35, "barrier_definition": "The bulk's HSE06 conduction edge, lined up on the electrostatic potential at the slab's middle atoms, less the slab's r²SCAN+rVV10 Fermi level. The range is the span of those atoms' line-ups. That span is between single sites of a thin, relaxed slab, and isn't the mean's error. In 173 test designs the innermost atoms alone moved the mean by at most about 0.25 eV.", "bulk_HSE06_and_r2SCAN_edges_seconds_on_16_CPUs": 137, "crystals": ["ZrO₂ is indexed in Pca21, with a = 5.271 Å, b = 5.061 Å, c = 5.084 Å, as DFT relaxed it. It started from the Materials Project's entry mp-556605, which PET-MAD relaxed first.", "Cu₃Au is indexed in Pm-3m, with a = 3.716 Å, as DFT relaxed it. It started from the Crystallography Open Database's entry 9013496, which PET-MAD relaxed first."], "structure_relaxed_by_PET_MAD": {"cell_angstrom": [[5.061, 0.0, 0.0], [0.0, 25.422, 0.0], [0.0, 0.0, 30.07]], "elements": ["O", "O", "O", "O", "O", "O", "O", "O", "O", "O", "Zr", "Zr", "Zr", "Zr", "Zr", "Zr", "Zr", "Zr", "Zr", "Zr", "O", "O", "O", "O", "O", "O", "O", "O", "O", "O", "O", "O", "O", "O", "O", "O", "O", "O", "O", "O", "Zr", "Zr", "Zr", "Zr", "Zr", "Zr", "Zr", "Zr", "Zr", "Zr", "O", "O", "O", "O", "O", "O", "O", "O", "O", "O", "O", "O", "O", "O", "O", "O", "O", "O", "O", "O", "Zr", "Zr", "Zr", "Zr", "Zr", "Zr", "Zr", "Zr", "Zr", "Zr", "O", "O", "O", "O", "O", "O", "O", "O", "O", "O", "O", "O", "O", "O", "O", "O", "O", "O", "O", "O", "Zr", "Zr", "Zr", "Zr", "Zr", "Zr", "Zr", "Zr", "Zr", "Zr", "O", "O", "O", "O", "O", "O", "O", "O", "O", "O", "Cu", "Cu", "Cu", "Cu", "Cu", "Cu", "Cu", "Cu", "Cu", "Cu", "Cu", "Cu", "Cu", "Cu", "Cu", "Cu", "Cu", "Cu", "Au", "Au", "Au", "Au", "Au", "Au", "Cu", "Cu", "Cu", "Cu", "Cu", "Cu", "Cu", "Cu", "Cu", "Cu", "Cu", "Cu", "Cu", "Cu", "Cu", "Cu", "Cu", "Cu", "Au", "Au", "Au", "Au", "Au", "Au", "Cu", "Cu", "Cu", "Cu", "Cu", "Cu", "Cu", "Cu", "Cu", "Cu", "Cu", "Cu", "Cu", "Cu", "Cu", "Cu", "Cu", "Cu", "Au", "Au", "Au", "Au", "Au", "Au", "Cu", "Cu", "Cu", "Cu", "Cu", "Cu", "Cu", "Cu", "Cu", "Cu", "Cu", "Cu", "Cu", "Cu", "Cu", "Cu", "Cu", "Cu", "Au", "Au", "Au", "Au", "Au", "Au"], "positions_angstrom": [[0.03, 1.287, 5.5], [0.03, 6.371, 5.5], [0.03, 11.456, 5.5], [0.03, 16.54, 5.5], [0.03, 21.624, 5.5], [2.5, 4.002, 5.714], [2.5, 9.087, 5.714], [2.5, 14.171, 5.714], [2.5, 19.255, 5.714], [2.5, 24.34, 5.714], [1.214, 2.564, 6.45], [1.214, 7.648, 6.45], [1.214, 12.732, 6.45], [1.214, 17.817, 6.45], [1.214, 22.901, 6.45], [3.838, 5.182, 6.616], [3.838, 10.267, 6.616], [3.838, 15.351, 6.616], [3.838, 20.435, 6.616], [3.838, 0.098, 6.616], [2.753, 1.661, 7.29], [2.753, 6.746, 7.29], [2.753, 11.83, 7.29], [2.753, 16.914, 7.29], [2.753, 21.999, 7.29], [0.113, 3.856, 7.591], [0.113, 8.94, 7.591], [0.113, 14.025, 7.591], [0.113, 19.109, 7.591], [0.113, 24.194, 7.591], [0.116, 1.322, 8.09], [0.116, 6.406, 8.09], [0.116, 11.491, 8.09], [0.116, 16.575, 8.09], [0.116, 21.66, 8.09], [2.794, 4.3, 8.458], [2.794, 9.384, 8.458], [2.794, 14.468, 8.458], [2.794, 19.553, 8.458], [2.794, 24.637, 8.458], [3.843, 2.582, 9.055], [3.843, 7.666, 9.055], [3.843, 12.75, 9.055], [3.843, 17.835, 9.055], [3.843, 22.919, 9.055], [1.164, 5.119, 9.337], [1.164, 10.203, 9.337], [1.164, 15.288, 9.337], [1.164, 20.372, 9.337], [1.164, 0.035, 9.337], [2.177, 1.831, 9.902], [2.177, 6.916, 9.902], [2.177, 12.0, 9.902], [2.177, 17.084, 9.902], [2.177, 22.169, 9.902], [4.868, 3.814, 10.425], [4.868, 8.898, 10.425], [4.868, 13.982, 10.425], [4.868, 19.066, 10.425], [4.868, 24.151, 10.425], [4.868, 1.271, 10.615], [4.868, 6.356, 10.615], [4.868, 11.44, 10.615], [4.868, 16.524, 10.615], [4.868, 21.609, 10.615], [2.186, 4.35, 11.16], [2.199, 9.404, 11.138], [2.183, 14.514, 11.141], [2.199, 19.589, 11.135], [2.195, 24.668, 11.13], [1.146, 2.571, 11.674], [1.186, 7.631, 11.66], [1.159, 12.749, 11.667], [1.2, 17.809, 11.672], [1.17, 22.896, 11.661], [3.865, 5.097, 11.974], [3.867, 10.173, 11.956], [3.846, 15.297, 11.969], [3.88, 20.333, 11.957], [3.858, 0.019, 11.95], [2.77, 1.745, 12.58], [2.84, 6.854, 12.577], [2.752, 11.864, 12.582], [2.851, 17.037, 12.576], [2.77, 22.038, 12.605], [0.07, 3.811, 12.986], [0.134, 8.9, 12.971], [0.046, 13.968, 12.989], [0.154, 19.07, 12.974], [0.115, 24.178, 12.964], [0.083, 1.264, 13.438], [0.158, 6.319, 13.481], [0.073, 11.398, 13.482], [0.137, 16.51, 13.465], [0.125, 21.641, 13.398], [2.73, 4.259, 13.84], [2.799, 9.337, 13.809], [2.666, 14.331, 13.757], [2.83, 19.471, 13.775], [2.756, 24.571, 13.762], [3.752, 2.573, 14.346], [3.845, 7.668, 14.322], [3.732, 12.714, 14.336], [3.911, 17.891, 14.404], [3.83, 22.958, 14.334], [1.182, 5.064, 14.74], [1.184, 10.112, 14.625], [1.12, 15.172, 14.642], [1.298, 20.438, 14.541], [1.195, 0.017, 14.597], [2.369, 1.504, 15.311], [2.486, 6.62, 15.343], [2.354, 11.637, 15.37], [2.473, 16.697, 15.177], [2.511, 21.868, 15.32], [0.032, 3.582, 15.54], [0.15, 8.64, 15.548], [-0.159, 13.834, 15.56], [0.068, 19.206, 15.529], [-0.009, 24.114, 15.558], [5.111, 11.744, 17.802], [2.568, 32.843, 17.23], [5.047, 20.089, 17.316], [2.613, 16.033, 16.997], [5.029, 28.611, 17.489], [2.507, 24.331, 17.796], [4.009, 13.878, 17.396], [1.278, 34.944, 18.163], [3.78, 22.125, 18.182], [1.313, 17.92, 18.245], [3.767, 30.684, 18.13], [1.252, 26.427, 18.145], [2.553, 11.704, 17.41], [5.103, 32.933, 17.245], [2.505, 20.078, 17.743], [5.229, 16.023, 17.312], [2.494, 28.61, 17.645], [5.042, 24.326, 17.546], [1.507, 13.951, 18.031], [3.778, 35.008, 17.993], [1.224, 22.186, 17.979], [3.836, 18.014, 18.021], [1.225, 30.771, 17.874], [3.794, 26.48, 17.955], [2.539, 13.62, 20.36], [5.059, 34.77, 20.338], [2.494, 22.024, 20.312], [4.997, 17.702, 20.345], [2.495, 30.618, 20.31], [5.022, 26.331, 20.31], [1.221, 15.685, 20.092], [3.804, 11.479, 19.953], [1.254, 24.208, 19.942], [3.805, 19.927, 19.92], [1.282, 32.777, 19.561], [3.804, 28.525, 19.811], [5.032, 13.6, 20.202], [2.568, 34.76, 20.348], [5.097, 22.021, 20.314], [2.595, 17.709, 20.351], [5.101, 30.617, 20.318], [2.557, 26.322, 20.302], [3.74, 15.605, 19.427], [1.302, 11.475, 20.048], [3.809, 24.141, 20.066], [1.256, 19.832, 20.091], [3.813, 32.675, 19.786], [1.259, 28.439, 20.017], [5.074, 14.927, 22.424], [2.543, 36.112, 22.424], [5.074, 23.401, 22.424], [2.543, 19.164, 22.424], [5.074, 31.875, 22.424], [2.543, 27.638, 22.424], [1.278, 12.809, 22.424], [3.809, 33.994, 22.424], [1.278, 21.283, 22.424], [3.809, 17.046, 22.424], [1.278, 29.757, 22.424], [3.809, 25.52, 22.424], [2.544, 14.927, 22.424], [5.074, 36.112, 22.424], [2.544, 23.401, 22.424], [5.074, 19.164, 22.424], [2.544, 31.875, 22.424], [5.074, 27.638, 22.424], [3.809, 12.809, 22.424], [1.278, 33.994, 22.424], [3.809, 21.283, 22.424], [1.278, 17.046, 22.424], [3.809, 29.757, 22.424], [1.278, 25.52, 22.424], [5.074, 12.103, 24.57], [2.543, 33.287, 24.57], [5.074, 20.577, 24.57], [2.543, 16.34, 24.57], [5.074, 29.05, 24.57], [2.543, 24.814, 24.57], [3.809, 14.221, 24.57], [1.278, 35.406, 24.57], [3.809, 22.695, 24.57], [1.278, 18.458, 24.57], [3.809, 31.169, 24.57], [1.278, 26.932, 24.57], [2.544, 12.103, 24.57], [5.074, 33.287, 24.57], [2.544, 20.577, 24.57], [5.074, 16.34, 24.57], [2.544, 29.05, 24.57], [5.074, 24.814, 24.57], [1.278, 14.221, 24.57], [3.809, 35.406, 24.57], [1.278, 22.695, 24.57], [3.809, 18.458, 24.57], [1.278, 31.169, 24.57], [3.809, 26.932, 24.57]]}, "structure_relaxed_by_DFT": {"cell_angstrom": [[5.061, 0.0, 0.0], [0.0, 25.422, 0.0], [0.0, 0.0, 30.07]], "elements": ["O", "O", "O", "O", "O", "O", "O", "O", "O", "O", "Zr", "Zr", "Zr", "Zr", "Zr", "Zr", "Zr", "Zr", "Zr", "Zr", "O", "O", "O", "O", "O", "O", "O", "O", "O", "O", "O", "O", "O", "O", "O", "O", "O", "O", "O", "O", "Zr", "Zr", "Zr", "Zr", "Zr", "Zr", "Zr", "Zr", "Zr", "Zr", "O", "O", "O", "O", "O", "O", "O", "O", "O", "O", "O", "O", "O", "O", "O", "O", "O", "O", "O", "O", "Zr", "Zr", "Zr", "Zr", "Zr", "Zr", "Zr", "Zr", "Zr", "Zr", "O", "O", "O", "O", "O", "O", "O", "O", "O", "O", "O", "O", "O", "O", "O", "O", "O", "O", "O", "O", "Zr", "Zr", "Zr", "Zr", "Zr", "Zr", "Zr", "Zr", "Zr", "Zr", "O", "O", "O", "O", "O", "O", "O", "O", "O", "O", "Cu", "Cu", "Cu", "Cu", "Cu", "Cu", "Cu", "Cu", "Cu", "Cu", "Cu", "Cu", "Cu", "Cu", "Cu", "Cu", "Cu", "Cu", "Au", "Au", "Au", "Au", "Au", "Au", "Cu", "Cu", "Cu", "Cu", "Cu", "Cu", "Cu", "Cu", "Cu", "Cu", "Cu", "Cu", "Cu", "Cu", "Cu", "Cu", "Cu", "Cu", "Au", "Au", "Au", "Au", "Au", "Au", "Cu", "Cu", "Cu", "Cu", "Cu", "Cu", "Cu", "Cu", "Cu", "Cu", "Cu", "Cu", "Cu", "Cu", "Cu", "Cu", "Cu", "Cu", "Au", "Au", "Au", "Au", "Au", "Au", "Cu", "Cu", "Cu", "Cu", "Cu", "Cu", "Cu", "Cu", "Cu", "Cu", "Cu", "Cu", "Cu", "Cu", "Cu", "Cu", "Cu", "Cu", "Au", "Au", "Au", "Au", "Au", "Au"], "positions_angstrom": [[0.03, 1.287, 5.5], [0.03, 6.371, 5.5], [0.03, 11.456, 5.5], [0.03, 16.54, 5.5], [0.03, 21.624, 5.5], [2.5, 4.002, 5.714], [2.5, 9.087, 5.714], [2.5, 14.171, 5.714], [2.5, 19.255, 5.714], [2.5, 24.34, 5.714], [1.214, 2.564, 6.45], [1.214, 7.648, 6.45], [1.214, 12.732, 6.45], [1.214, 17.817, 6.45], [1.214, 22.901, 6.45], [3.838, 5.182, 6.616], [3.838, 10.267, 6.616], [3.838, 15.351, 6.616], [3.838, 20.435, 6.616], [3.838, 0.098, 6.616], [2.753, 1.661, 7.29], [2.753, 6.746, 7.29], [2.753, 11.83, 7.29], [2.753, 16.914, 7.29], [2.753, 21.999, 7.29], [0.113, 3.856, 7.591], [0.113, 8.94, 7.591], [0.113, 14.025, 7.591], [0.113, 19.109, 7.591], [0.113, 24.194, 7.591], [0.116, 1.322, 8.09], [0.116, 6.406, 8.09], [0.116, 11.491, 8.09], [0.116, 16.575, 8.09], [0.116, 21.66, 8.09], [2.794, 4.3, 8.458], [2.794, 9.384, 8.458], [2.794, 14.468, 8.458], [2.794, 19.553, 8.458], [2.794, 24.637, 8.458], [3.843, 2.582, 9.055], [3.843, 7.666, 9.055], [3.843, 12.75, 9.055], [3.843, 17.835, 9.055], [3.843, 22.919, 9.055], [1.164, 5.119, 9.337], [1.164, 10.203, 9.337], [1.164, 15.288, 9.337], [1.164, 20.372, 9.337], [1.164, 0.035, 9.337], [2.177, 1.831, 9.902], [2.177, 6.916, 9.902], [2.177, 12.0, 9.902], [2.177, 17.084, 9.902], [2.177, 22.169, 9.902], [4.868, 3.814, 10.425], [4.868, 8.898, 10.425], [4.868, 13.982, 10.425], [4.868, 19.066, 10.425], [4.868, 24.151, 10.425], [4.868, 1.271, 10.615], [4.868, 6.356, 10.615], [4.868, 11.44, 10.615], [4.868, 16.524, 10.615], [4.868, 21.609, 10.615], [2.179, 4.364, 11.142], [2.194, 9.414, 11.12], [2.177, 14.525, 11.116], [2.193, 19.605, 11.121], [2.192, 24.678, 11.109], [1.132, 2.581, 11.704], [1.177, 7.637, 11.689], [1.144, 12.759, 11.696], [1.185, 17.811, 11.704], [1.16, 22.9, 11.687], [3.846, 5.114, 12.002], [3.856, 10.181, 11.978], [3.821, 15.314, 11.996], [3.867, 20.335, 11.988], [3.841, 0.036, 11.972], [2.784, 1.782, 12.555], [2.855, 6.897, 12.554], [2.765, 11.893, 12.549], [2.866, 17.079, 12.546], [2.778, 22.062, 12.584], [0.053, 3.818, 12.96], [0.144, 8.918, 12.957], [0.052, 13.993, 12.968], [0.165, 19.09, 12.967], [0.117, 24.2, 12.946], [0.084, 1.277, 13.434], [0.158, 6.324, 13.485], [0.078, 11.412, 13.468], [0.136, 16.53, 13.451], [0.129, 21.662, 13.384], [2.724, 4.295, 13.837], [2.816, 9.377, 13.808], [2.672, 14.362, 13.725], [2.851, 19.499, 13.786], [2.751, 24.598, 13.743], [3.766, 2.611, 14.364], [3.865, 7.696, 14.346], [3.73, 12.739, 14.336], [3.943, 17.913, 14.458], [3.849, 22.996, 14.347], [1.195, 5.099, 14.803], [1.196, 10.136, 14.653], [1.116, 15.193, 14.655], [1.32, 20.478, 14.558], [1.2, 0.043, 14.624], [2.358, 1.553, 15.275], [2.477, 6.677, 15.315], [2.316, 11.704, 15.329], [2.46, 16.733, 15.124], [2.498, 21.95, 15.295], [0.033, 3.596, 15.527], [0.19, 8.628, 15.522], [-0.17, 13.841, 15.529], [0.079, 19.275, 15.516], [-0.031, 24.158, 15.542], [5.118, 11.788, 17.807], [2.548, 32.92, 17.2], [5.05, 20.127, 17.335], [2.66, 16.031, 16.929], [5.08, 28.643, 17.488], [2.499, 24.388, 17.814], [4.007, 13.891, 17.362], [1.285, 34.99, 18.092], [3.791, 22.19, 18.076], [1.32, 17.972, 18.131], [3.806, 30.767, 17.966], [1.263, 26.483, 18.051], [2.558, 11.744, 17.375], [5.085, 32.947, 17.24], [2.531, 20.116, 17.73], [5.252, 16.054, 17.242], [2.546, 28.681, 17.704], [5.05, 24.369, 17.541], [1.508, 13.999, 17.967], [3.79, 35.055, 17.926], [1.238, 22.224, 17.921], [3.839, 18.023, 17.928], [1.261, 30.814, 17.822], [3.805, 26.528, 17.895], [2.563, 13.607, 20.26], [5.062, 34.775, 20.247], [2.513, 21.989, 20.209], [5.009, 17.686, 20.249], [2.515, 30.596, 20.197], [5.039, 26.297, 20.215], [1.247, 15.66, 20.081], [3.818, 11.478, 19.933], [1.267, 24.161, 19.977], [3.806, 19.877, 19.93], [1.283, 32.769, 19.606], [3.813, 28.493, 19.878], [5.053, 13.589, 20.127], [2.58, 34.761, 20.258], [5.096, 21.99, 20.22], [2.594, 17.694, 20.253], [5.103, 30.608, 20.218], [2.56, 26.296, 20.204], [3.773, 15.608, 19.367], [1.318, 11.474, 20.022], [3.821, 24.121, 20.032], [1.254, 19.817, 20.036], [3.81, 32.678, 19.726], [1.261, 28.425, 19.994], [5.075, 14.925, 22.338], [2.544, 36.11, 22.338], [5.075, 23.399, 22.338], [2.544, 19.162, 22.338], [5.075, 31.873, 22.338], [2.544, 27.636, 22.338], [1.279, 12.807, 22.338], [3.81, 33.991, 22.338], [1.279, 21.28, 22.338], [3.81, 17.044, 22.338], [1.279, 29.754, 22.338], [3.81, 25.517, 22.338], [2.544, 14.925, 22.338], [5.075, 36.11, 22.338], [2.544, 23.399, 22.338], [5.075, 19.162, 22.338], [2.544, 31.873, 22.338], [5.075, 27.636, 22.338], [3.81, 12.807, 22.339], [1.279, 33.991, 22.339], [3.81, 21.28, 22.339], [1.279, 17.044, 22.339], [3.81, 29.754, 22.339], [1.279, 25.517, 22.339], [5.075, 12.1, 24.484], [2.544, 33.285, 24.484], [5.075, 20.574, 24.484], [2.544, 16.337, 24.484], [5.075, 29.048, 24.484], [2.544, 24.811, 24.484], [3.81, 14.219, 24.484], [1.279, 35.404, 24.484], [3.81, 22.693, 24.484], [1.279, 18.456, 24.484], [3.81, 31.167, 24.484], [1.279, 26.93, 24.484], [2.544, 12.1, 24.484], [5.075, 33.285, 24.484], [2.544, 20.574, 24.484], [5.075, 16.337, 24.484], [2.544, 29.048, 24.484], [5.075, 24.811, 24.484], [1.279, 14.219, 24.484], [3.81, 35.404, 24.484], [1.279, 22.693, 24.484], [3.81, 18.456, 24.484], [1.279, 31.167, 24.484], [3.81, 26.93, 24.484]]}, "run_times": ["search of a film's placings with PET-MAD (216 atoms): 361 s on 16 vCPUs (AMD EPYC).", "r²SCAN+rVV10 relaxation of a slab, 5 runs (96 to 216 atoms): 64 to 1,294 s each on 16 vCPUs (AMD EPYC, Intel Xeon).", "r²SCAN+rVV10 levels of a slab (216 atoms): 249 s on 16 vCPUs (AMD EPYC)."]}